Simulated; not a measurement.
{"formula": "SiSe2", "space_group": "P2_1/c", "property": "point defect", "of": {"defect": "Si on Se's site", "site": ["Se", "4e", 0.4929, 0.1918, 0.7288]}, "method": {"name": "DD-RSH-CAM supercell at one k-point, with the atoms held where r²SCAN+rVV10 left them after a search in PBEsol, and corrected for its size", "program": "VASP 6.6.1, with our DFT code for the band gap and the permittivities, and pydefect 0.10.1 for the correction", "known_error": "This sort of defect wasn't checked systematically, but donors' levels deeper than 0.1 eV were 0.4 eV from measured ones on average, and anion vacancies' 0.2 eV."}, "notes": ["Charges from +2 to −2 were calculated, in a supercell of 72 atoms whose images lie 9.6 Å apart. There, at one mean-value k-point, away from Γ, VASP relaxed 16 defect structures with PBEsol, and then, with r²SCAN+rVV10, the best at each charge that the defect held. A relaxation stops, often at its first step in the second functional, once it is predicted to gain under 4 meV more in the first or 8 meV in the second, and that gain is counted. One that runs out of steps may have up to 50 meV left. The size correction (after Kumagai and Oba) uses a static permittivity of 5.0 to 7.2 by axis. Of three sites it is on the one that is lowest at a charge of −2, by 0.18 and 0.83 eV in PBEsol. Its other charges were started only there, and on another site its levels may differ. Of the four sites that Se has, only three were calculated.", "The exact exchange is cut off at 7.8 Å, the radius of a sphere of the supercell's volume, but the nearest images lie only 9.6 Å apart. So electrons partly exchange with their own copies, which lowers the valence band, and can put a level in DD-RSH-CAM too high in the gap by some tenths of an eV.", "The remaining notes are on the crystal's structure and ground state.", "The gap in r²SCAN+rVV10 is typically 20 to 30% too narrow, by our tests."], "caution": "Some of these results are doubtful; see the notes after them.", "structure": {"cell": {"a": 6.302, "b": 16.984, "c": 6.173, "beta": 100.23}, "sites": [["Si", "4e", 0.1231, 0.0644, 0.1221], ["Si", "4e", 0.3649, 0.1951, 0.3578], ["Se", "4e", 0.0084, 0.0488, 0.7524], ["Se", "4e", -0.0024, 0.6809, 0.2584], ["Se", "4e", 0.4929, 0.1918, 0.7288], ["Se", "4e", 0.4856, 0.0778, 0.2434]], "relaxed_in": "r²SCAN+rVV10", "starting_structure": "a calculated one from the Materials Cloud three-dimensional crystals database, as copied in the data set Massive Atomic Diversity"}, "values": {"host_band_gap_eV": 3.86, "stable_charges": [2, 1, 0, -1, -2], "transition_levels": [{"charges": "+2/+1", "above_valence_band_eV": 0.59, "below_conduction_band_eV": 3.27}, {"charges": "+1/0", "above_valence_band_eV": 1.33, "below_conduction_band_eV": 2.53}, {"charges": "0/-1", "above_valence_band_eV": 2.66, "below_conduction_band_eV": 1.2}, {"charges": "-1/-2", "above_valence_band_eV": 3.14, "below_conduction_band_eV": 0.72}]}, "ground_state": {"method": "r²SCAN+rVV10", "program": "our DFT code", "energy_above_hull_meV_per_atom": 0, "magnetic_order": "none"}, "notes_on_the_results": {"notes": ["VASP then ran DD-RSH-CAM on six of the defect's structures and on the perfect cell, with the atoms held. Those are the states that were stable in r²SCAN or might become so, and the hybrid hasn't tested any other charge. The valence-band top is the perfect cell's highest level, moved by r²SCAN's step from its k-point to the true top, and the gap of 3.9 eV is DD-RSH-CAM's by our DFT code. DD-RSH-CAM's share of exact exchange falls from 100% at short range to 20% at long range, which is the inverse of the crystal's electronic permittivity, and is half way between at 0.4 Å.", "As the Fermi level rises through the gap, the defect's charge goes from +2 to +1, then 0, then −1, then −2. (+2/+1) lies 0.59 eV above the valence-band top and 3.27 eV below the conduction-band bottom. (+1/0) lies 1.33 eV above the valence-band top and 2.53 eV below the conduction-band bottom. (0/−1) lies 2.66 eV above the valence-band top and 1.20 eV below the conduction-band bottom. (−1/−2) lies 3.14 eV above the valence-band top and 0.72 eV below the conduction-band bottom.", "Counting from the valence-band top, the study from r²SCAN+rVV10's energies, in HSE06's gap of 3.2 eV, has (+2/+1) at 0.06 eV; (+1/0) at 0.95 eV; (0/−1) at 2.07 eV; (−1/−2) at 2.67 eV. That puts (+2/+1) 3.18 eV, (+1/0) 2.29 eV, (0/−1) 1.17 eV and (−1/−2) 0.58 eV below HSE06's conduction-band bottom.", "At a charge of −2, it has 2 Si at 2.35 Å and 1 Se at 2.44 Å, where Se had 2 Si at 2.29 Å, and lies 0.3 Å off the site, and one Se atom has moved 1.3 Å towards the defect's site. At a charge of −1, with one unpaired electron and 63% of the atoms' spin on one Si, it has 2 Si at 2.32 Å, where Se had 2 Si at 2.29 Å, and lies 0.3 Å off the site. At a charge of 0, it has 2 Si at 2.35 to 2.42 Å and 1 Se at 2.63 Å, where Se had 2 Si at 2.29 Å, and lies 0.5 Å off the site, and one Se atom has moved 1.1 Å towards the defect's site. At a charge of +1, with one unpaired electron and 55% of the atoms' spin on one Si, it has 2 Si at 2.35 to 2.42 Å and 1 Se at 2.49 Å, where Se had 2 Si at 2.29 Å, and lies 0.3 Å off the site, and one Se atom has moved 1.2 Å towards the defect's site. At a charge of +2, it has 4 Se at 2.50 to 3.04 Å, where Se had 2 Si at 2.29 Å (of which 2 Si are now 3.35 to 4.01 Å away), and lies 2.2 Å off the site.", "At a charge of +2 it has moved so far that it is really an interstitial beside a vacancy. Only the nearest neighbours are listed, so longer bonds may be left out."]}, "run_times": {"this_property": ["Our DFT code, r²SCAN DFPT permittivity and Born charges with their ground state (24 atoms, 30 k-points, further k-points of its own for the field's response): 68 s on 16 vCPUs (AMD EPYC).", "Our DFT code, RPA@r²SCAN dielectric matrix at one q-point with its ground state (24 atoms, 2 k-points, 2,713 empty bands, 100 eV screening cutoff): 3.1 min on 16 vCPUs (AMD EPYC).", "Our DFT code, DD-RSH-CAM single point (24 atoms, 16 k-points): 2.4 min on 32 vCPUs (AMD EPYC).", "Our DFT code, DD-RSH-CAM's screened stand-in single point with band energies (24 atoms, 16 k-points, bands at 2 k-points): 4.0 min on 32 vCPUs (AMD EPYC).", "Our DFT code, r²SCAN single point, 2 runs (24 atoms): 21 s (16 k-points) and 58 s (64 k-points) on 4 vCPUs (Intel Xeon 6975P-C).", "Our DFT code, r²SCAN single point with band energies, 4 runs (24 atoms): from 17 s (30 k-points, bands at 4 k-points) to 80 s (16 k-points, bands at 30 k-points) on 4 vCPUs, summing to 3.1 min.", "Our DFT code, HSE06 single point with band energies (24 atoms, 16 k-points, bands at 2 k-points): 3.0 min on 32 vCPUs (AMD EPYC).", "Our DFT code, r²SCAN DFPT Γ-point phonons, permittivity and Born charges with their ground state (24 atoms, 30 k-points, further k-points of its own for the field's response): 8 s on one H100 GPU.", "pydefect, finite-size charge corrections, 24 runs: 1 to 6 s each on 4 vCPUs (AMD EPYC), summing to 65 s.", "Its runs, timed or not, include those on the perfect crystal, and the semilocal search for the defect's structures."]}}